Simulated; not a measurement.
{"material": "amorphous SiO₂/largely crystalline HfO₂ with an oxide layer of 75% Th and 25% B", "family": "dipole layers between amorphous silica and largely crystalline hafnia", "design": {"dopant": "B", "codopant": "Th", "share": 75}, "added_cations_1e14_per_cm2": {"B": 1.81, "Th": 5.44}, "method": "Learned potentials made this structure. NEP89 quenched the two films, and PET-MAD relaxed them, and then, with every mass set to 25 u, melted the middle of the stack at 5000 K, held it at 3200 K for 4.5 ps, cooled it to 1400 K in 9 ps and then to 100 K, and relaxed it. r²SCAN at 500 eV (PAW, Γ point, dipole correction) then relaxed it for up to 12 steps, towards 0.12 eV/Å. Atoms tagged 0 stayed where the potentials put them, and those tagged 2 moved as one body. The undoped stacks' and crystalline oxides' values were calculated beforehand in the DFT code, with the same PAW files. A threshold shift is the vacuum step of a blank, which is the same stack with a layer of HfO₂, less this stack's.", "check_against_measurements": "This method missed its check: for six elements, differences between mean shifts were 0.32 V off, where 0.25 was allowed and predicting no change gives 0.44. That supports a large change's direction, and not its size. The other quantities are unchecked. No measured shift was compared for B. No measured shift was compared for Th.", "limits": "There is no silicon channel, gate metal or fixed charge, and the layer was put at the interface by hand. The potentials have no explicit long-range electrostatics. PET-MAD's energies favour large dipoles more than r²SCAN's do, so it probably exaggerates differences between layers. The slab's free faces can set its gap. The melt's height is fixed by an assumed volume for each oxide, which the added thickness mostly repeats.", "note": "This is one small glass. Its step scatters from glass to glass by 0.6 to 1.2 V, depending on the layer, so only the mean of many is a prediction. A state's shares are as the DFT code divides it among the atoms, and another division would give other shares.", "zero_of_the_shifts": "The blank only adds HfO₂ to HfO₂, which should shift nothing, yet its vacuum step lies 0.26 ± 0.05 V from that of the stack with no layer, for an unknown cause. So the zero of these shifts is unsure by about that much, and those from the blank were mostly more negative than the measured ones.", "threshold_shift_of_all_cells_V": {"mean": -0.376, "standard_error": 0.064, "cells": 128, "mean_from_the_stack_with_no_layer": -0.111}, "r2SCAN": {"vacuum_step_hafnia_less_silica_eV": -1.355, "slab_gap_eV": 4.55, "highest_filled_state_shares": {"Si": 0.0, "O": 0.95, "Hf": 0.05, "Th": 0.0, "B": 0.0}, "lowest_empty_state_shares": {"Si": 0.0, "O": 0.39, "Hf": 0.6, "Th": 0.0, "B": 0.0}, "threshold_shift_V": -0.429, "largest_force_left_eV_per_angstrom": 0.118, "dopants": {"B": {"effective_coordination_number": 2.97, "oxygen_bond_angstrom": 1.369, "share_of_its_oxygens_on_Si": 0.17, "share_of_its_oxygens_on_Hf": 0.83}, "Th": {"effective_coordination_number": 5.61, "oxygen_bond_angstrom": 2.327, "share_of_its_oxygens_on_Si": 0.32, "share_of_its_oxygens_on_Hf": 0.64}}, "Si_O_Si_bridges": 42, "oxygens_on_one_Si": 12, "O_O_bonds": 0}, "structure_from_the_learned_potentials": {"cell_angstrom": [10.5, 10.5, 30.0], "elements": "Si Si Si O O Si O Si O O O O O Si O Si O Si O O O Si O O Si O O O O O Si Si Si O Si Si O Si O O O O Si O Si O O O O O Si Si O O O Si Si O O O Si O O Si O O O O O O O O O O Hf O Hf Hf Hf O O Hf O O O O O O Hf Hf O Hf Hf O O Hf Hf O O Hf Hf Hf O O O Hf O Hf O Hf Hf O O O O O Hf O O Hf O O O O O O O O O O Hf O O O O O Hf O O Hf O O O Hf O O Th O O O B O Th Th O Th O O Th O O O O O Th B O", "tags": "01111111100001010101110111110010001100111110011111000000000100001001011121112222112112211221212212122121211122121112112211112121121122212122222111111111111111111111111", "positions_angstrom": [[6.223, 4.49, 6.745], [6.106, 4.332, 9.81], [8.456, 2.752, 10.832], [1.774, 2.464, 14.49], [8.482, 6.592, 13.014], [1.209, 5.601, 10.917], [1.148, 4.828, 9.485], [10.189, 9.007, 15.94], [10.126, 5.756, 11.267], [4.187, 0.811, 6.095], [7.568, 8.087, 6.196], [6.368, 3.982, 8.273], [7.666, 4.291, 5.997], [7.573, 9.363, 14.707], [9.73, 7.758, 7.678], [5.643, 0.462, 11.719], [4.166, 2.169, 8.289], [8.995, 1.342, 13.571], [9.373, 4.705, 7.932], [8.583, 2.387, 12.39], [4.907, 10.068, 12.827], [5.214, 8.448, 12.949], [4.89, 8.663, 6.55], [0.827, 7.822, 15.644], [9.158, 6.998, 11.612], [5.684, 5.855, 9.981], [7.933, 7.166, 10.561], [6.855, 10.185, 10.986], [3.679, 10.112, 8.388], [10.27, 10.38, 7.405], [7.453, 0.109, 9.516], [9.988, 9.17, 8.419], [6.169, 7.696, 7.005], [6.127, 0.39, 8.57], [6.386, 7.283, 10.167], [4.966, 3.131, 12.094], [9.416, 6.224, 5.648], [9.2, 7.764, 6.143], [9.872, 3.233, 10.287], [1.966, 4.934, 12.178], [6.574, 8.371, 13.866], [10.137, 8.312, 11.334], [1.123, 8.51, 10.608], [8.571, 9.499, 9.096], [10.389, 3.931, 8.944], [5.52, 7.907, 11.43], [8.085, 1.56, 9.807], [7.424, 3.995, 10.709], [1.856, 7.071, 10.636], [2.23, 9.533, 17.365], [9.216, 4.729, 6.302], [3.746, 9.859, 6.768], [6.428, 7.874, 8.629], [5.076, 3.48, 6.14], [2.205, 9.547, 6.228], [0.645, 10.102, 6.072], [0.906, 2.618, 6.402], [0.977, 9.071, 9.039], [0.717, 1.18, 5.6], [4.922, 3.499, 10.524], [3.995, 2.358, 6.669], [5.842, 6.102, 6.707], [2.51, 2.918, 6.277], [4.596, 0.791, 9.051], [4.438, 0.75, 10.64], [0.59, 2.769, 8.023], [10.373, 3.712, 5.726], [1.957, 9.607, 11.412], [10.183, 8.895, 5.377], [5.79, 5.833, 15.67], [6.037, 1.912, 12.284], [3.533, 2.548, 12.567], [9.738, 4.72, 22.801], [5.852, 8.72, 19.069], [10.33, 6.27, 16.853], [1.133, 0.698, 20.935], [0.989, 0.585, 23.094], [6.238, 8.493, 24.191], [2.734, 3.247, 24.193], [6.238, 9.967, 22.802], [4.442, 1.194, 20.934], [1.312, 4.767, 19.171], [6.238, 1.995, 22.608], [7.053, 9.542, 16.222], [2.582, 6.42, 18.76], [4.486, 1.95, 24.566], [0.988, 1.955, 24.566], [8.119, 2.764, 19.689], [6.363, 1.918, 20.446], [9.738, 3.249, 24.193], [2.739, 9.97, 22.808], [1.24, 10.008, 19.182], [6.235, 3.246, 24.193], [3.97, 7.842, 13.746], [0.988, 7.203, 24.567], [9.741, 8.498, 24.195], [5.601, 2.186, 16.858], [2.738, 1.997, 22.608], [3.182, 9.195, 19.788], [4.488, 0.583, 23.093], [4.486, 5.832, 23.086], [9.626, 1.833, 20.427], [6.241, 7.244, 22.604], [2.51, 1.131, 18.722], [7.984, 1.95, 24.564], [2.899, 8.234, 15.45], [1.044, 4.711, 17.173], [2.696, 2.151, 20.446], [7.989, 7.2, 24.56], [0.987, 5.836, 23.09], [4.296, 9.712, 18.153], [0.984, 4.397, 24.62], [0.668, 3.137, 20.169], [0.088, 0.041, 16.118], [6.104, 5.8, 18.996], [4.486, 4.391, 24.614], [9.662, 7.083, 20.466], [4.487, 6.606, 20.944], [9.744, 1.999, 22.61], [2.739, 8.496, 24.193], [6.811, 3.018, 15.322], [8.881, 5.556, 15.857], [8.228, 8.348, 19.922], [7.919, 0.624, 20.983], [7.986, 4.393, 24.616], [9.615, 8.373, 17.357], [9.74, 9.97, 22.806], [7.973, 6.054, 21.017], [3.066, 3.8, 19.384], [6.237, 4.717, 22.801], [2.672, 7.384, 20.501], [1.069, 5.958, 20.95], [4.489, 7.198, 24.56], [2.737, 7.247, 22.606], [9.748, 7.249, 22.607], [10.39, 0.706, 13.141], [7.987, 5.832, 23.089], [2.502, 10.148, 14.666], [2.735, 4.719, 22.805], [7.988, 0.582, 23.093], [4.49, 9.64, 24.618], [7.986, 9.642, 24.619], [0.99, 9.645, 24.623], [6.385, 7.239, 20.409], [2.871, 6.144, 15.525], [9.049, 2.265, 14.936], [7.865, 9.952, 18.275], [3.971, 3.361, 16.106], [0.738, 8.399, 20.223], [5.231, 4.371, 13.106], [5.97, 4.445, 19.253], [4.285, 8.098, 16.887], [7.311, 5.242, 14.328], [2.976, 4.362, 14.074], [9.069, 8.731, 14.794], [2.045, 1.262, 16.332], [9.997, 5.985, 18.816], [4.3, 0.658, 16.613], [2.048, 0.763, 12.782], [7.783, 0.264, 13.864], [5.883, 0.899, 18.639], [9.92, 0.434, 18.946], [7.685, 1.58, 16.858], [5.748, 3.75, 18.068], [4.299, 5.595, 17.244], [7.922, 2.275, 15.723], [5.793, 3.842, 20.422]]}, "structure_after_r2SCAN": {"cell_angstrom": [10.5, 10.5, 30.0], "elements": "Si Si Si O O Si O Si O O O O O Si O Si O Si O O O Si O O Si O O O O O Si Si Si O Si Si O Si O O O O Si O Si O O O O O Si Si O O O Si Si O O O Si O O Si O O O O O O O O O O Hf O Hf Hf Hf O O Hf O O O O O O Hf Hf O Hf Hf O O Hf Hf O O Hf Hf Hf O O O Hf O Hf O Hf Hf O O O O O Hf O O Hf O O O O O O O O O O Hf O O O O O Hf O O Hf O O O Hf O O Th O O O B O Th Th O Th O O Th O O O O O Th B O", "tags": "01111111100001010101110111110010001100111110011111000000000100001001011121112222112112211221212212122121211122121112112211112121121122212122222111111111111111111111111", "positions_angstrom": [[6.223, 4.49, 6.745], [6.113, 4.342, 9.805], [8.456, 2.758, 10.814], [1.83, 2.466, 14.457], [8.545, 6.581, 12.999], [1.22, 5.595, 10.889], [1.177, 4.792, 9.471], [10.186, 9.008, 15.875], [10.127, 5.758, 11.184], [4.187, 0.811, 6.095], [7.568, 8.087, 6.196], [6.368, 3.982, 8.273], [7.666, 4.291, 5.997], [7.604, 9.361, 14.625], [9.73, 7.758, 7.678], [5.65, 0.471, 11.717], [4.166, 2.169, 8.289], [9.02, 1.337, 13.516], [9.373, 4.705, 7.932], [8.577, 2.407, 12.371], [4.913, 10.076, 12.826], [5.217, 8.453, 12.922], [4.89, 8.663, 6.55], [0.841, 7.842, 15.601], [9.174, 6.994, 11.584], [5.679, 5.856, 9.988], [7.926, 7.168, 10.565], [6.859, 10.194, 10.984], [3.679, 10.112, 8.388], [10.27, 10.38, 7.405], [7.455, 0.112, 9.513], [9.988, 9.17, 8.419], [6.169, 7.696, 7.005], [6.127, 0.39, 8.57], [6.384, 7.284, 10.16], [4.987, 3.149, 12.08], [9.416, 6.224, 5.648], [9.2, 7.764, 6.143], [9.88, 3.224, 10.28], [1.952, 4.955, 12.177], [6.601, 8.362, 13.796], [10.156, 8.3, 11.313], [1.143, 8.495, 10.595], [8.571, 9.499, 9.096], [10.389, 3.931, 8.944], [5.5, 7.923, 11.4], [8.082, 1.568, 9.791], [7.437, 4.01, 10.691], [1.872, 7.055, 10.578], [2.235, 9.59, 17.346], [9.216, 4.729, 6.302], [3.746, 9.859, 6.768], [6.428, 7.874, 8.629], [5.076, 3.48, 6.14], [2.205, 9.547, 6.228], [0.645, 10.102, 6.072], [0.906, 2.618, 6.402], [0.977, 9.071, 9.039], [0.717, 1.18, 5.6], [4.938, 3.488, 10.502], [3.995, 2.358, 6.669], [5.842, 6.102, 6.707], [2.51, 2.918, 6.277], [4.596, 0.791, 9.051], [4.436, 0.752, 10.642], [0.59, 2.769, 8.023], [10.373, 3.712, 5.726], [2.001, 9.56, 11.415], [10.183, 8.895, 5.377], [5.787, 5.916, 15.614], [6.041, 1.92, 12.283], [3.55, 2.596, 12.551], [9.784, 4.832, 22.762], [5.9, 8.788, 19.01], [10.365, 6.259, 16.787], [1.177, 0.779, 20.904], [1.035, 0.697, 23.055], [6.284, 8.605, 24.152], [2.78, 3.358, 24.154], [6.284, 10.079, 22.762], [4.489, 1.275, 20.899], [1.346, 4.829, 19.132], [6.283, 2.106, 22.569], [7.09, 9.553, 16.139], [2.623, 6.475, 18.719], [4.532, 2.062, 24.527], [1.033, 2.067, 24.527], [8.175, 2.812, 19.602], [6.408, 1.987, 20.388], [9.783, 3.36, 24.154], [2.785, 10.082, 22.768], [1.287, 10.068, 19.184], [6.28, 3.357, 24.154], [3.983, 7.836, 13.724], [1.034, 7.315, 24.528], [9.786, 8.61, 24.156], [5.62, 2.251, 16.814], [2.784, 2.109, 22.568], [3.226, 9.247, 19.756], [4.533, 0.695, 23.054], [4.531, 5.943, 23.047], [9.664, 1.895, 20.372], [6.286, 7.355, 22.565], [2.567, 1.184, 18.693], [8.029, 2.062, 24.525], [2.91, 8.265, 15.422], [1.052, 4.686, 17.144], [2.742, 2.227, 20.403], [8.034, 7.312, 24.521], [1.033, 5.948, 23.051], [4.333, 9.791, 18.125], [1.029, 4.509, 24.58], [0.709, 3.202, 20.125], [0.075, 0.041, 16.059], [6.174, 5.866, 18.952], [4.532, 4.503, 24.575], [9.706, 7.153, 20.417], [4.537, 6.676, 20.902], [9.789, 2.111, 22.57], [2.784, 8.607, 24.154], [6.849, 3.043, 15.26], [8.919, 5.519, 15.826], [8.278, 8.416, 19.861], [7.965, 0.719, 20.955], [8.032, 4.504, 24.576], [9.58, 8.383, 17.277], [9.786, 10.082, 22.767], [8.021, 6.14, 20.976], [3.114, 3.879, 19.364], [6.282, 4.829, 22.762], [2.716, 7.442, 20.46], [1.113, 6.027, 20.912], [4.535, 7.31, 24.52], [2.782, 7.359, 22.567], [9.794, 7.361, 22.568], [10.413, 0.725, 13.053], [8.032, 5.944, 23.049], [2.504, 10.169, 14.635], [2.78, 4.831, 22.765], [8.033, 0.693, 23.054], [4.536, 9.752, 24.579], [8.032, 9.754, 24.58], [1.036, 9.757, 24.584], [6.432, 7.314, 20.359], [2.859, 6.18, 15.545], [9.077, 2.234, 14.893], [7.915, 9.982, 18.187], [4.023, 3.462, 16.072], [0.785, 8.468, 20.218], [5.269, 4.404, 13.064], [6.05, 4.509, 19.211], [4.288, 8.164, 16.857], [7.31, 5.273, 14.307], [3.004, 4.385, 14.071], [9.1, 8.734, 14.696], [2.034, 1.26, 16.301], [10.066, 6.066, 18.766], [4.312, 0.724, 16.572], [2.092, 0.771, 12.728], [7.802, 0.259, 13.78], [5.907, 0.956, 18.596], [9.971, 0.49, 18.899], [7.696, 1.599, 16.808], [5.814, 3.8, 18.037], [4.35, 5.669, 17.228], [7.943, 2.279, 15.664], [5.887, 3.92, 20.39]]}, "run_times": ["melt and quench of 2 cells with the learned potential PET-MAD, 64 runs (167 atoms): 2,367 to 5,486 s each on 4 vCPUs (AMD EPYC, Intel Xeon).", "r²SCAN relaxation, 128 runs (167 atoms): 151 to 1,305 s each on 16 vCPUs (AMD EPYC, Intel Xeon).", "HSE06 single point, 4 runs (167 atoms): 779 to 1,494 s each on 16 vCPUs (AMD EPYC, Intel Xeon)."]}